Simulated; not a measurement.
{"material": "amorphous Sc₀.₅Si₀.₅O₁.₅N₀.₁₇ on 4H-SiC", "family": "amorphous insulators on GaN and silicon carbide", "design": {"channel": "4H-SiC", "host": "Sc", "guest": "Si", "share": 0.5, "nitrogen": 0.1}, "what": "one periodic stack of amorphous Sc₀.₅Si₀.₅O₁.₅N₀.₁₇ and 4H-SiC(0001), with two interfaces", "formula": "Sc20C120H24N8O70Si140", "method": "Quenched from the melt with the learned potential PET-MAD, and partly relaxed in r²SCAN with the channel's inner planes held. The barriers use this stack's line-up, HSE06 edges for the channel, and dielectric-dependent PBE0 edges for the vibrating glass. The channel is two mirrored halves, whose backs are capped with hydrogen and face each other across a gap.", "check_against_measurements": {"summary": "Barriers for holes were compared with 18 photoemission values from three groups, mostly of simple oxides on GaN. A change of insulator within one group's values was 0.63 eV off, against 1.03 eV for predicting no change, but among the metal oxides alone it was hardly better than predicting no change. Barriers for electrons failed the same check (1.6 eV off, no better than no change), and oxynitrides, the interface's own dipole and the other properties are unchecked.", "properties": {"barrier for holes": {"bar": "missed, with an error in a change of 0.63 eV, where 0.5 was allowed and predicting no change gives 1.03", "least_change_taken_as_resolved": "0.65 eV"}}, "failed": {"barrier for electrons": "an error in a change of 1.63 eV, against a bar of 0.50 and 1.60 for predicting no change"}}, "known_limit": "Against 12 measured cases on GaN and SiC, ten of this method's conduction edges were within about 0.8 eV, as often high as low. MgO's was about 3 eV too low, and that of an oxide of Al and Ti 1.5 eV too high. So a change in the barrier for electrons between insulators was no better than predicting none.", "caveats": ["By our own rule, a cell is partly crystallised if its cations' strongest Bragg peak is over half a perfect crystal's. Glassy ones have 0.15 to 0.4 of it, and some lie between.", "The hybrid's gaps of these glasses can miss those of real films by about 2 eV either way. Silica's is 9.9 eV against a measured 8.9 (Afanas'ev and Stesmans, 2000), and MgO's barriers on GaN are 2.3 eV for holes and 0.1 for electrons, against a measured 1.2 and 2.8 (Supardan and colleagues, 2019)."], "against_photoemission": "This very pair wasn't compared. In the check's SiO₂ on 4H-SiC, the insulator's conduction edge over the channel's valence edge is 0.13 eV above one group's measured value, and the barrier for holes is 0.88 eV above one group's measured value. Nitrogen moves the valence edge, and this design may miss by another amount.", "quench_ps": 13.8, "partly_crystallised": false, "strongest_bragg_peak_of_the_cations": 0.182, "barriers_ev": {"electrons": 1.653, "holes": 1.791}, "r2scan_gap_at_one_k_point_ev": 2.616, "largest_force_left_ev_angstrom": 0.068, "structure_from_learned_potential": {"lattice_angstrom": [[9.228, 5.328, 0.0], [-9.228, 5.328, 0.0], [0.0, 0.0, 45.89]], "sites_fractional": [["Si", 0.0009, 0.5034, 0.5977], ["Si", 0.1661, 0.8331, 0.596], ["Si", 0.0033, 0.0021, 0.5971], ["Si", 0.1678, 0.3412, 0.5977], ["Si", 0.3349, 0.6743, 0.5968], ["Si", 0.3317, 0.1662, 0.5965], ["Si", 0.5033, 0.5042, 0.5969], ["Si", 0.6658, 0.8338, 0.5979], ["Si", 0.5019, 0.0018, 0.5941], ["Si", 0.6636, 0.3316, 0.5973], ["Si", 0.8337, 0.6696, 0.5971], ["Si", 0.8316, 0.1707, 0.5973], ["C", 0.1666, 0.6675, 0.5825], ["C", 0.3338, 0.002, 0.5831], ["C", 0.1679, 0.1717, 0.584], ["C", 0.3354, 0.505, 0.5843], ["C", 0.5024, 0.836, 0.5825], ["C", 0.4985, 0.3334, 0.584], ["C", 0.667, 0.6696, 0.583], ["C", 0.8346, 0.0025, 0.5852], ["C", 0.6673, 0.1697, 0.5821], ["C", 0.8309, 0.4992, 0.5844], ["C", 0.0008, 0.8359, 0.5829], ["C", 0.9996, 0.335, 0.584], ["Si", 0.1664, 0.6665, 0.542], ["Si", 0.3332, 0.0003, 0.5419], ["Si", 0.1669, 0.1677, 0.5424], ["Si", 0.3336, 0.501, 0.5426], ["Si", 0.5004, 0.8333, 0.5418], ["Si", 0.4999, 0.3332, 0.5423], ["Si", 0.6666, 0.6674, 0.5423], ["Si", 0.8334, 0.0002, 0.5429], ["Si", 0.6672, 0.1677, 0.5416], ["Si", 0.8328, 0.4996, 0.5427], ["Si", 0.9998, 0.8336, 0.5422], ["Si", 0.9999, 0.3336, 0.5426], ["C", 0.1667, 0.5, 0.5287], ["C", 0.3333, 0.8333, 0.5287], ["C", 0.1667, 1.0, 0.5287], ["C", 0.3333, 0.3333, 0.5287], ["C", 0.5, 0.6667, 0.5287], ["C", 0.5, 0.1667, 0.5287], ["C", 0.6667, 0.5, 0.5287], ["C", 0.8333, 0.8333, 0.5287], ["C", 0.6667, 1.0, 0.5287], ["C", 0.8333, 0.3333, 0.5287], ["C", 0.0, 0.6667, 0.5287], ["C", 0.0, 0.1667, 0.5287], ["Si", 0.1667, 0.5, 0.4874], ["Si", 0.3333, 0.8333, 0.4874], ["Si", 0.1667, 1.0, 0.4874], ["Si", 0.3333, 0.3333, 0.4874], ["Si", 0.5, 0.6667, 0.4874], ["Si", 0.5, 0.1667, 0.4874], ["Si", 0.6667, 0.5, 0.4874], ["Si", 0.8333, 0.8333, 0.4874], ["Si", 0.6667, 1.0, 0.4874], ["Si", 0.8333, 0.3333, 0.4874], ["Si", 0.0, 0.6667, 0.4874], ["Si", 0.0, 0.1667, 0.4874], ["C", 0.1667, 0.6667, 0.4737], ["C", 0.3333, 0.0, 0.4737], ["C", 0.1667, 0.1667, 0.4737], ["C", 0.3333, 0.5, 0.4737], ["C", 0.5, 0.8333, 0.4737], ["C", 0.5, 0.3333, 0.4737], ["C", 0.6667, 0.6667, 0.4737], ["C", 0.8333, 0.0, 0.4737], ["C", 0.6667, 0.1667, 0.4737], ["C", 0.8333, 0.5, 0.4737], ["C", 0.0, 0.8333, 0.4737], ["C", 0.0, 0.3333, 0.4737], ["Si", 0.1667, 0.6667, 0.4326], ["Si", 0.3333, 0.0, 0.4326], ["Si", 0.1667, 0.1667, 0.4326], ["Si", 0.3333, 0.5, 0.4326], ["Si", 0.5, 0.8333, 0.4326], ["Si", 0.5, 0.3333, 0.4326], ["Si", 0.6667, 0.6667, 0.4326], ["Si", 0.8333, 0.0, 0.4326], ["Si", 0.6667, 0.1667, 0.4326], ["Si", 0.8333, 0.5, 0.4326], ["Si", 0.0, 0.8333, 0.4326], ["Si", 0.0, 0.3333, 0.4326], ["C", 1.0, 0.5, 0.419], ["C", 0.1667, 0.8333, 0.419], ["C", 0.0, 0.0, 0.419], ["C", 0.1667, 0.3333, 0.419], ["C", 0.3333, 0.6667, 0.419], ["C", 0.3333, 0.1667, 0.419], ["C", 0.5, 0.5, 0.419], ["C", 0.6667, 0.8333, 0.419], ["C", 0.5, 1.0, 0.419], ["C", 0.6667, 0.3333, 0.419], ["C", 0.8333, 0.6667, 0.419], ["C", 0.8333, 0.1667, 0.419], ["Si", 1.0, 0.5, 0.3777], ["Si", 0.1667, 0.8333, 0.3777], ["Si", 0.0, 0.0, 0.3777], ["Si", 0.1667, 0.3333, 0.3777], ["Si", 0.3333, 0.6667, 0.3777], ["Si", 0.3333, 0.1667, 0.3777], ["Si", 0.5, 0.5, 0.3777], ["Si", 0.6667, 0.8333, 0.3777], ["Si", 0.5, 1.0, 0.3777], ["Si", 0.6667, 0.3333, 0.3777], ["Si", 0.8333, 0.6667, 0.3777], ["Si", 0.8333, 0.1667, 0.3777], ["C", 0.1667, 0.6667, 0.364], ["C", 0.3333, 0.0, 0.364], ["C", 0.1667, 0.1667, 0.364], ["C", 0.3333, 0.5, 0.364], ["C", 0.5, 0.8333, 0.364], ["C", 0.5, 0.3333, 0.364], ["C", 0.6667, 0.6667, 0.364], ["C", 0.8333, 0.0, 0.364], ["C", 0.6667, 0.1667, 0.364], ["C", 0.8333, 0.5, 0.364], ["C", 0.0, 0.8333, 0.364], ["C", 0.0, 0.3333, 0.364], ["H", 0.1667, 0.6667, 0.3406], ["H", 0.3333, 0.0, 0.3406], ["H", 0.1667, 0.1667, 0.3406], ["H", 0.3333, 0.5, 0.3406], ["H", 0.5, 0.8333, 0.3406], ["H", 0.5, 0.3333, 0.3406], ["H", 0.6667, 0.6667, 0.3406], ["H", 0.8333, 0.0, 0.3406], ["H", 0.6667, 0.1667, 0.3406], ["H", 0.8333, 0.5, 0.3406], ["H", 0.0, 0.8333, 0.3406], ["H", 0.0, 0.3333, 0.3406], ["Si", 0.9959, 0.4962, 0.0017], ["Si", 0.1662, 0.836, 0.9997], ["Si", 0.9972, 0.9961, 0.9994], ["Si", 0.1638, 0.3347, 0.9987], ["Si", 0.3319, 0.6674, 0.9995], ["Si", 0.3297, 0.1723, 0.9984], ["Si", 0.5017, 0.5031, 0.9995], ["Si", 0.6686, 0.8338, 0.0007], ["Si", 0.4986, 0.0034, 0.9992], ["Si", 0.6665, 0.3343, 0.9998], ["Si", 0.8353, 0.6635, 0.0015], ["Si", 0.8346, 0.1662, 0.9999], ["C", 0.1641, 0.6661, 0.0128], ["C", 0.3336, 0.0047, 0.0128], ["C", 0.1628, 0.1669, 0.0129], ["C", 0.3326, 0.5007, 0.0131], ["C", 0.4998, 0.8353, 0.0126], ["C", 0.4995, 0.3341, 0.0127], ["C", 0.668, 0.6674, 0.0139], ["C", 0.8334, 0.0007, 0.0137], ["C", 0.6672, 0.167, 0.0127], ["C", 0.8318, 0.4967, 0.0152], ["C", 0.9998, 0.833, 0.0143], ["C", 0.9987, 0.3323, 0.0141], ["Si", 0.1661, 0.6665, 0.0547], ["Si", 0.3335, 0.0014, 0.0544], ["Si", 0.166, 0.1667, 0.0543], ["Si", 0.3331, 0.4999, 0.0544], ["Si", 0.4999, 0.8337, 0.0545], ["Si", 0.4997, 0.3332, 0.0544], ["Si", 0.6667, 0.6667, 0.0549], ["Si", 0.8337, 0.0004, 0.0549], ["Si", 0.6667, 0.1668, 0.0545], ["Si", 0.833, 0.4992, 0.0556], ["Si", 0.0003, 0.8337, 0.055], ["Si", 0.9999, 0.3329, 0.0551], ["C", 0.1667, 0.5, 0.0685], ["C", 0.3333, 0.8333, 0.0685], ["C", 0.1667, 1.0, 0.0685], ["C", 0.3333, 0.3333, 0.0685], ["C", 0.5, 0.6667, 0.0685], ["C", 0.5, 0.1667, 0.0685], ["C", 0.6667, 0.5, 0.0685], ["C", 0.8333, 0.8333, 0.0685], ["C", 0.6667, 1.0, 0.0685], ["C", 0.8333, 0.3333, 0.0685], ["C", 0.0, 0.6667, 0.0685], ["C", 0.0, 0.1667, 0.0685], ["Si", 0.1667, 0.5, 0.1097], ["Si", 0.3333, 0.8333, 0.1097], ["Si", 0.1667, 1.0, 0.1097], ["Si", 0.3333, 0.3333, 0.1097], ["Si", 0.5, 0.6667, 0.1097], ["Si", 0.5, 0.1667, 0.1097], ["Si", 0.6667, 0.5, 0.1097], ["Si", 0.8333, 0.8333, 0.1097], ["Si", 0.6667, 1.0, 0.1097], ["Si", 0.8333, 0.3333, 0.1097], ["Si", 0.0, 0.6667, 0.1097], ["Si", 0.0, 0.1667, 0.1097], ["C", 0.1667, 0.6667, 0.1235], ["C", 0.3333, 0.0, 0.1235], ["C", 0.1667, 0.1667, 0.1235], ["C", 0.3333, 0.5, 0.1235], ["C", 0.5, 0.8333, 0.1235], ["C", 0.5, 0.3333, 0.1235], ["C", 0.6667, 0.6667, 0.1235], ["C", 0.8333, 0.0, 0.1235], ["C", 0.6667, 0.1667, 0.1235], ["C", 0.8333, 0.5, 0.1235], ["C", 0.0, 0.8333, 0.1235], ["C", 0.0, 0.3333, 0.1235], ["Si", 0.1667, 0.6667, 0.1646], ["Si", 0.3333, 0.0, 0.1646], ["Si", 0.1667, 0.1667, 0.1646], ["Si", 0.3333, 0.5, 0.1646], ["Si", 0.5, 0.8333, 0.1646], ["Si", 0.5, 0.3333, 0.1646], ["Si", 0.6667, 0.6667, 0.1646], ["Si", 0.8333, 0.0, 0.1646], ["Si", 0.6667, 0.1667, 0.1646], ["Si", 0.8333, 0.5, 0.1646], ["Si", 0.0, 0.8333, 0.1646], ["Si", 0.0, 0.3333, 0.1646], ["C", 1.0, 0.5, 0.1782], ["C", 0.1667, 0.8333, 0.1782], ["C", 0.0, 0.0, 0.1782], ["C", 0.1667, 0.3333, 0.1782], ["C", 0.3333, 0.6667, 0.1782], ["C", 0.3333, 0.1667, 0.1782], ["C", 0.5, 0.5, 0.1782], ["C", 0.6667, 0.8333, 0.1782], ["C", 0.5, 1.0, 0.1782], ["C", 0.6667, 0.3333, 0.1782], ["C", 0.8333, 0.6667, 0.1782], ["C", 0.8333, 0.1667, 0.1782], ["Si", 1.0, 0.5, 0.2195], ["Si", 0.1667, 0.8333, 0.2195], ["Si", 0.0, 0.0, 0.2195], ["Si", 0.1667, 0.3333, 0.2195], ["Si", 0.3333, 0.6667, 0.2195], ["Si", 0.3333, 0.1667, 0.2195], ["Si", 0.5, 0.5, 0.2195], ["Si", 0.6667, 0.8333, 0.2195], ["Si", 0.5, 1.0, 0.2195], ["Si", 0.6667, 0.3333, 0.2195], ["Si", 0.8333, 0.6667, 0.2195], ["Si", 0.8333, 0.1667, 0.2195], ["C", 0.1667, 0.6667, 0.2332], ["C", 0.3333, 0.0, 0.2332], ["C", 0.1667, 0.1667, 0.2332], ["C", 0.3333, 0.5, 0.2332], ["C", 0.5, 0.8333, 0.2332], ["C", 0.5, 0.3333, 0.2332], ["C", 0.6667, 0.6667, 0.2332], ["C", 0.8333, 0.0, 0.2332], ["C", 0.6667, 0.1667, 0.2332], ["C", 0.8333, 0.5, 0.2332], ["C", 0.0, 0.8333, 0.2332], ["C", 0.0, 0.3333, 0.2332], ["H", 0.1667, 0.6667, 0.2565], ["H", 0.3333, 0.0, 0.2565], ["H", 0.1667, 0.1667, 0.2565], ["H", 0.3333, 0.5, 0.2565], ["H", 0.5, 0.8333, 0.2565], ["H", 0.5, 0.3333, 0.2565], ["H", 0.6667, 0.6667, 0.2565], ["H", 0.8333, 0.0, 0.2565], ["H", 0.6667, 0.1667, 0.2565], ["H", 0.8333, 0.5, 0.2565], ["H", 0.0, 0.8333, 0.2565], ["H", 0.0, 0.3333, 0.2565], ["O", 0.8062, 0.1777, 0.6328], ["Si", 0.6913, 0.6511, 0.7618], ["O", 0.1928, 0.3355, 0.7929], ["O", 0.3185, 0.7123, 0.6859], ["O", 0.1436, 0.1369, 0.8947], ["N", 0.9737, 0.3374, 0.9118], ["O", 0.565, 0.734, 0.6875], ["Sc", 0.6857, 0.9546, 0.931], ["O", 0.0624, 0.6972, 0.6956], ["Si", 0.6571, 0.1593, 0.6478], ["N", 0.6133, 0.0966, 0.6814], ["N", 0.8408, 0.6424, 0.9649], ["Sc", 0.8212, 0.7831, 0.9399], ["O", 0.063, 0.898, 0.7317], ["N", 0.1498, 0.3433, 0.9612], ["N", 0.8572, 0.6662, 0.7669], ["O", 0.2685, 0.818, 0.8336], ["Sc", 0.3423, 0.3845, 0.9389], ["O", 0.6772, 0.784, 0.908], ["Si", 0.5193, 0.7013, 0.809], ["Si", 0.21, 0.6422, 0.8284], ["O", 0.5411, 0.6869, 0.845], ["O", 0.3203, 0.1582, 0.6339], ["Sc", 0.1738, 0.9938, 0.9396], ["O", 0.654, 0.0084, 0.8591], ["Sc", 0.2391, 0.9947, 0.8239], ["Si", 0.8264, 0.493, 0.9495], ["O", 0.3422, 0.5955, 0.731], ["Si", 0.032, 0.8033, 0.7619], ["O", 0.3956, 0.3666, 0.8949], ["O", 0.9633, 0.1048, 0.7613], ["Sc", 0.9324, 0.5111, 0.776], ["O", 0.0843, 0.3842, 0.6897], ["O", 0.3307, 0.6765, 0.9643], ["O", 0.4024, 0.2293, 0.7665], ["O", 0.2475, 0.334, 0.8518], ["O", 0.1244, 0.1088, 0.8198], ["O", 0.9779, 0.2569, 0.8324], ["O", 0.7204, 0.3337, 0.7198], ["O", 0.3145, 0.1864, 0.9626], ["Si", 0.1658, 0.069, 0.6542], ["Si", 0.0353, 0.8359, 0.6987], ["Sc", 0.1487, 0.6769, 0.656], ["O", 0.6855, 0.3494, 0.9637], ["O", 0.5226, 0.0127, 0.6302], ["O", 0.4532, 0.8538, 0.9201], ["Si", 0.6322, 0.4178, 0.7128], ["O", 0.8573, 0.3744, 0.8593], ["Sc", 0.0119, 0.5225, 0.8929], ["O", 0.8621, 0.0457, 0.9009], ["O", 0.8512, 0.1751, 0.9631], ["O", 0.1205, 0.7145, 0.7589], ["O", 0.7063, 0.7988, 0.7481], ["O", 0.8323, 0.6777, 0.6316], ["Sc", 0.1661, 0.624, 0.7264], ["Si", 0.2882, 0.2317, 0.8742], ["O", 0.1713, 0.8365, 0.631], ["O", 0.6004, 0.081, 0.7457], ["Si", 0.3164, 0.6894, 0.9296], ["Sc", 0.7511, 0.9922, 0.7577], ["O", 0.012, 0.5136, 0.6326], ["Sc", 0.712, 0.8596, 0.8672], ["O", 0.3531, 0.5702, 0.9153], ["O", 0.6373, 0.295, 0.6341], ["O", 0.3554, 0.4745, 0.6788], ["O", 0.9917, 0.8813, 0.9121], ["O", 0.966, 0.4643, 0.9642], ["O", 0.6861, 0.8404, 0.9649], ["Sc", 0.8031, 0.1988, 0.8847], ["O", 0.5826, 0.616, 0.791], ["Si", 0.1299, 0.2632, 0.8237], ["O", 0.3521, 0.0439, 0.9165], ["Si", 0.9089, 0.3683, 0.8256], ["O", 0.5149, 0.499, 0.6323], ["N", 0.044, 0.5383, 0.8147], ["O", 0.8259, 0.1411, 0.7198], ["Si", 0.4018, 0.6252, 0.6987], ["N", 0.7826, 0.3146, 0.7979], ["O", 0.6598, 0.4943, 0.6812], ["Sc", 0.4628, 0.3513, 0.6623], ["O", 0.5002, 0.5049, 0.9641], ["O", 0.3411, 0.6999, 0.6321], ["O", 0.1212, 0.9314, 0.7854], ["O", 0.1761, 0.8506, 0.9646], ["O", 0.2406, 0.2914, 0.7363], ["Si", 0.1851, 0.3576, 0.6686], ["O", 0.987, 0.9738, 0.9638], ["Sc", 0.1578, 0.1445, 0.7743], ["Si", 0.9812, 0.9967, 0.8905], ["O", 0.843, 0.5131, 0.9153], ["O", 0.4564, 0.287, 0.7078], ["O", 0.1706, 0.6715, 0.9169], ["O", 0.1654, 0.9628, 0.6786], ["O", 0.1945, 0.2101, 0.6735], ["Sc", 0.0358, 0.2787, 0.7315], ["O", 0.883, 0.8082, 0.6873], ["O", 0.1697, 0.3574, 0.6334], ["O", 0.2175, 0.5787, 0.8608], ["O", 0.9181, 0.9225, 0.8596], ["N", 0.5834, 0.4919, 0.7407], ["Si", 0.9936, 0.3227, 0.9471], ["O", 0.3472, 0.6527, 0.8084], ["O", 0.0177, 0.442, 0.7444], ["O", 0.6388, 0.1128, 0.9147], ["O", 0.5088, 0.0167, 0.9632], ["O", 0.6043, 0.875, 0.8005], ["O", 0.6555, 0.8288, 0.6337], ["Sc", 0.7194, 0.7003, 0.6626], ["Si", 0.4755, 0.0191, 0.9282], ["Sc", 0.3717, 0.5362, 0.8734], ["O", 0.0275, 0.0136, 0.6329], ["Sc", 0.5074, 0.8524, 0.6604], ["O", 0.4499, 0.0688, 0.8087], ["Si", 0.6858, 0.1609, 0.7149], ["Sc", 0.5, 0.9422, 0.8293], ["O", 0.3325, 0.1322, 0.857], ["Si", 0.407, 0.3324, 0.7402], ["Sc", 0.5816, 0.2037, 0.7793]]}, "structure_after_r2scan": {"lattice_angstrom": [[9.228, 5.328, 0.0], [-9.228, 5.328, 0.0], [0.0, 0.0, 45.89]], "sites_fractional": [["Si", 0.0005, 0.5011, 0.5978], ["Si", 0.1655, 0.8307, 0.5968], ["Si", 0.0027, 0.9997, 0.5972], ["Si", 0.1679, 0.3391, 0.5977], ["Si", 0.3348, 0.6719, 0.5968], ["Si", 0.3295, 0.1647, 0.5972], ["Si", 0.5045, 0.5035, 0.5972], ["Si", 0.6666, 0.8324, 0.5979], ["Si", 0.5012, 0.9998, 0.5946], ["Si", 0.6636, 0.3295, 0.5973], ["Si", 0.8345, 0.6681, 0.5972], ["Si", 0.8318, 0.169, 0.5973], ["C", 0.1664, 0.6659, 0.5827], ["C", 0.3333, 0.001, 0.5838], ["C", 0.167, 0.1699, 0.5841], ["C", 0.3359, 0.5031, 0.5844], ["C", 0.5023, 0.8346, 0.5827], ["C", 0.4979, 0.3315, 0.5845], ["C", 0.6678, 0.6684, 0.5831], ["C", 0.8347, 0.0014, 0.5852], ["C", 0.6668, 0.1676, 0.5823], ["C", 0.8307, 0.4974, 0.5845], ["C", 0.0011, 0.8344, 0.583], ["C", 0.9998, 0.3334, 0.5841], ["Si", 0.1663, 0.6662, 0.5422], ["Si", 0.333, 0.0001, 0.5422], ["Si", 0.1667, 0.1674, 0.5425], ["Si", 0.3338, 0.5008, 0.5427], ["Si", 0.5004, 0.833, 0.542], ["Si", 0.4996, 0.3327, 0.5425], ["Si", 0.6667, 0.6672, 0.5424], ["Si", 0.8335, 1.0, 0.5429], ["Si", 0.6671, 0.1674, 0.5417], ["Si", 0.8326, 0.4991, 0.5428], ["Si", 1.0, 0.8333, 0.5423], ["Si", 1.0, 0.3333, 0.5427], ["C", 0.1667, 0.5, 0.5287], ["C", 0.3333, 0.8333, 0.5287], ["C", 0.1667, 1.0, 0.5287], ["C", 0.3333, 0.3333, 0.5287], ["C", 0.5, 0.6667, 0.5287], ["C", 0.5, 0.1667, 0.5287], ["C", 0.6667, 0.5, 0.5287], ["C", 0.8333, 0.8333, 0.5287], ["C", 0.6667, 1.0, 0.5287], ["C", 0.8333, 0.3333, 0.5287], ["C", 0.0, 0.6667, 0.5287], ["C", 0.0, 0.1667, 0.5287], ["Si", 0.1667, 0.5, 0.4874], ["Si", 0.3333, 0.8333, 0.4874], ["Si", 0.1667, 1.0, 0.4874], ["Si", 0.3333, 0.3333, 0.4874], ["Si", 0.5, 0.6667, 0.4874], ["Si", 0.5, 0.1667, 0.4874], ["Si", 0.6667, 0.5, 0.4874], ["Si", 0.8333, 0.8333, 0.4874], ["Si", 0.6667, 1.0, 0.4874], ["Si", 0.8333, 0.3333, 0.4874], ["Si", 0.0, 0.6667, 0.4874], ["Si", 0.0, 0.1667, 0.4874], ["C", 0.1667, 0.6667, 0.4737], ["C", 0.3333, 0.0, 0.4737], ["C", 0.1667, 0.1667, 0.4737], ["C", 0.3333, 0.5, 0.4737], ["C", 0.5, 0.8333, 0.4737], ["C", 0.5, 0.3333, 0.4737], ["C", 0.6667, 0.6667, 0.4737], ["C", 0.8333, 0.0, 0.4737], ["C", 0.6667, 0.1667, 0.4737], ["C", 0.8333, 0.5, 0.4737], ["C", 0.0, 0.8333, 0.4737], ["C", 0.0, 0.3333, 0.4737], ["Si", 0.1667, 0.6667, 0.4326], ["Si", 0.3333, 0.0, 0.4326], ["Si", 0.1667, 0.1667, 0.4326], ["Si", 0.3333, 0.5, 0.4326], ["Si", 0.5, 0.8333, 0.4326], ["Si", 0.5, 0.3333, 0.4326], ["Si", 0.6667, 0.6667, 0.4326], ["Si", 0.8333, 0.0, 0.4326], ["Si", 0.6667, 0.1667, 0.4326], ["Si", 0.8333, 0.5, 0.4326], ["Si", 0.0, 0.8333, 0.4326], ["Si", 0.0, 0.3333, 0.4326], ["C", 1.0, 0.5, 0.419], ["C", 0.1667, 0.8333, 0.419], ["C", 0.0, 0.0, 0.419], ["C", 0.1667, 0.3333, 0.419], ["C", 0.3333, 0.6667, 0.419], ["C", 0.3333, 0.1667, 0.419], ["C", 0.5, 0.5, 0.419], ["C", 0.6667, 0.8333, 0.419], ["C", 0.5, 1.0, 0.419], ["C", 0.6667, 0.3333, 0.419], ["C", 0.8333, 0.6667, 0.419], ["C", 0.8333, 0.1667, 0.419], ["Si", 1.0, 0.5, 0.3777], ["Si", 0.1667, 0.8333, 0.3777], ["Si", 0.0, 0.0, 0.3777], ["Si", 0.1667, 0.3333, 0.3777], ["Si", 0.3333, 0.6667, 0.3777], ["Si", 0.3333, 0.1667, 0.3777], ["Si", 0.5, 0.5, 0.3777], ["Si", 0.6667, 0.8333, 0.3777], ["Si", 0.5, 1.0, 0.3777], ["Si", 0.6667, 0.3333, 0.3777], ["Si", 0.8333, 0.6667, 0.3777], ["Si", 0.8333, 0.1667, 0.3777], ["C", 0.1667, 0.6667, 0.364], ["C", 0.3333, 0.0, 0.364], ["C", 0.1667, 0.1667, 0.364], ["C", 0.3333, 0.5, 0.364], ["C", 0.5, 0.8333, 0.364], ["C", 0.5, 0.3333, 0.364], ["C", 0.6667, 0.6667, 0.364], ["C", 0.8333, 0.0, 0.364], ["C", 0.6667, 0.1667, 0.364], ["C", 0.8333, 0.5, 0.364], ["C", 0.0, 0.8333, 0.364], ["C", 0.0, 0.3333, 0.364], ["H", 0.1667, 0.6667, 0.3406], ["H", 0.3333, 0.0, 0.3406], ["H", 0.1667, 0.1667, 0.3406], ["H", 0.3333, 0.5, 0.3406], ["H", 0.5, 0.8333, 0.3406], ["H", 0.5, 0.3333, 0.3406], ["H", 0.6667, 0.6667, 0.3406], ["H", 0.8333, 0.0, 0.3406], ["H", 0.6667, 0.1667, 0.3406], ["H", 0.8333, 0.5, 0.3406], ["H", 0.0, 0.8333, 0.3406], ["H", 0.0, 0.3333, 0.3406], ["Si", 0.996, 0.4948, 0.0019], ["Si", 0.1663, 0.8339, 1.0], ["Si", 0.9972, 0.9943, 0.9996], ["Si", 0.1632, 0.3328, 0.999], ["Si", 0.3313, 0.6652, 0.9996], ["Si", 0.3296, 0.17, 0.9989], ["Si", 0.5004, 0.5008, 0.9997], ["Si", 0.6684, 0.8323, 0.0001], ["Si", 0.4985, 0.0013, 0.9993], ["Si", 0.6662, 0.3323, 0.0], ["Si", 0.835, 0.6616, 0.0015], ["Si", 0.8342, 0.1649, 0.0002], ["C", 0.1642, 0.6644, 0.013], ["C", 0.3338, 0.0029, 0.013], ["C", 0.1627, 0.1652, 0.0132], ["C", 0.3322, 0.4993, 0.0133], ["C", 0.4996, 0.8334, 0.0124], ["C", 0.4995, 0.3327, 0.0129], ["C", 0.6675, 0.6661, 0.0136], ["C", 0.8329, 0.9989, 0.0135], ["C", 0.6666, 0.1653, 0.0129], ["C", 0.8318, 0.4952, 0.0153], ["C", 0.9997, 0.8312, 0.0145], ["C", 0.9985, 0.3313, 0.0144], ["Si", 0.1659, 0.666, 0.0546], ["Si", 0.3335, 0.0011, 0.0544], ["Si", 0.1657, 0.1662, 0.0544], ["Si", 0.3329, 0.4996, 0.0544], ["Si", 0.5, 0.8333, 0.0543], ["Si", 0.4997, 0.3328, 0.0544], ["Si", 0.6666, 0.6666, 0.0548], ["Si", 0.8335, 0.9999, 0.0547], ["Si", 0.6666, 0.1664, 0.0545], ["Si", 0.833, 0.499, 0.0556], ["Si", 0.0001, 0.8332, 0.055], ["Si", 0.9999, 0.3328, 0.0552], ["C", 0.1667, 0.5, 0.0685], ["C", 0.3333, 0.8333, 0.0685], ["C", 0.1667, 1.0, 0.0685], ["C", 0.3333, 0.3333, 0.0685], ["C", 0.5, 0.6667, 0.0685], ["C", 0.5, 0.1667, 0.0685], ["C", 0.6667, 0.5, 0.0685], ["C", 0.8333, 0.8333, 0.0685], ["C", 0.6667, 1.0, 0.0685], ["C", 0.8333, 0.3333, 0.0685], ["C", 0.0, 0.6667, 0.0685], ["C", 0.0, 0.1667, 0.0685], ["Si", 0.1667, 0.5, 0.1097], ["Si", 0.3333, 0.8333, 0.1097], ["Si", 0.1667, 1.0, 0.1097], ["Si", 0.3333, 0.3333, 0.1097], ["Si", 0.5, 0.6667, 0.1097], ["Si", 0.5, 0.1667, 0.1097], ["Si", 0.6667, 0.5, 0.1097], ["Si", 0.8333, 0.8333, 0.1097], ["Si", 0.6667, 1.0, 0.1097], ["Si", 0.8333, 0.3333, 0.1097], ["Si", 0.0, 0.6667, 0.1097], ["Si", 0.0, 0.1667, 0.1097], ["C", 0.1667, 0.6667, 0.1235], ["C", 0.3333, 0.0, 0.1235], ["C", 0.1667, 0.1667, 0.1235], ["C", 0.3333, 0.5, 0.1235], ["C", 0.5, 0.8333, 0.1235], ["C", 0.5, 0.3333, 0.1235], ["C", 0.6667, 0.6667, 0.1235], ["C", 0.8333, 0.0, 0.1235], ["C", 0.6667, 0.1667, 0.1235], ["C", 0.8333, 0.5, 0.1235], ["C", 0.0, 0.8333, 0.1235], ["C", 0.0, 0.3333, 0.1235], ["Si", 0.1667, 0.6667, 0.1646], ["Si", 0.3333, 0.0, 0.1646], ["Si", 0.1667, 0.1667, 0.1646], ["Si", 0.3333, 0.5, 0.1646], ["Si", 0.5, 0.8333, 0.1646], ["Si", 0.5, 0.3333, 0.1646], ["Si", 0.6667, 0.6667, 0.1646], ["Si", 0.8333, 0.0, 0.1646], ["Si", 0.6667, 0.1667, 0.1646], ["Si", 0.8333, 0.5, 0.1646], ["Si", 0.0, 0.8333, 0.1646], ["Si", 0.0, 0.3333, 0.1646], ["C", 1.0, 0.5, 0.1782], ["C", 0.1667, 0.8333, 0.1782], ["C", 0.0, 0.0, 0.1782], ["C", 0.1667, 0.3333, 0.1782], ["C", 0.3333, 0.6667, 0.1782], ["C", 0.3333, 0.1667, 0.1782], ["C", 0.5, 0.5, 0.1782], ["C", 0.6667, 0.8333, 0.1782], ["C", 0.5, 1.0, 0.1782], ["C", 0.6667, 0.3333, 0.1782], ["C", 0.8333, 0.6667, 0.1782], ["C", 0.8333, 0.1667, 0.1782], ["Si", 1.0, 0.5, 0.2195], ["Si", 0.1667, 0.8333, 0.2195], ["Si", 0.0, 0.0, 0.2195], ["Si", 0.1667, 0.3333, 0.2195], ["Si", 0.3333, 0.6667, 0.2195], ["Si", 0.3333, 0.1667, 0.2195], ["Si", 0.5, 0.5, 0.2195], ["Si", 0.6667, 0.8333, 0.2195], ["Si", 0.5, 1.0, 0.2195], ["Si", 0.6667, 0.3333, 0.2195], ["Si", 0.8333, 0.6667, 0.2195], ["Si", 0.8333, 0.1667, 0.2195], ["C", 0.1667, 0.6667, 0.2332], ["C", 0.3333, 0.0, 0.2332], ["C", 0.1667, 0.1667, 0.2332], ["C", 0.3333, 0.5, 0.2332], ["C", 0.5, 0.8333, 0.2332], ["C", 0.5, 0.3333, 0.2332], ["C", 0.6667, 0.6667, 0.2332], ["C", 0.8333, 0.0, 0.2332], ["C", 0.6667, 0.1667, 0.2332], ["C", 0.8333, 0.5, 0.2332], ["C", 0.0, 0.8333, 0.2332], ["C", 0.0, 0.3333, 0.2332], ["H", 0.1667, 0.6667, 0.2565], ["H", 0.3333, 0.0, 0.2565], ["H", 0.1667, 0.1667, 0.2565], ["H", 0.3333, 0.5, 0.2565], ["H", 0.5, 0.8333, 0.2565], ["H", 0.5, 0.3333, 0.2565], ["H", 0.6667, 0.6667, 0.2565], ["H", 0.8333, 0.0, 0.2565], ["H", 0.6667, 0.1667, 0.2565], ["H", 0.8333, 0.5, 0.2565], ["H", 0.0, 0.8333, 0.2565], ["H", 0.0, 0.3333, 0.2565], ["O", 0.8065, 0.1747, 0.6329], ["Si", 0.698, 0.6404, 0.7616], ["O", 0.2066, 0.3297, 0.7928], ["O", 0.3234, 0.7039, 0.6859], ["O", 0.1498, 0.1335, 0.8948], ["N", 0.9705, 0.3273, 0.9121], ["O", 0.5679, 0.7247, 0.687], ["Sc", 0.6752, 0.9318, 0.9281], ["O", 0.07, 0.6957, 0.6956], ["Si", 0.6577, 0.1539, 0.648], ["N", 0.6164, 0.091, 0.6817], ["N", 0.8413, 0.6392, 0.9649], ["Sc", 0.8268, 0.7816, 0.9401], ["O", 0.0699, 0.891, 0.7322], ["N", 0.15, 0.3406, 0.9616], ["N", 0.8639, 0.6566, 0.7674], ["O", 0.2675, 0.8085, 0.8347], ["Sc", 0.3402, 0.3762, 0.9392], ["O", 0.6767, 0.7691, 0.9061], ["Si", 0.5305, 0.6934, 0.8086], ["Si", 0.2165, 0.6353, 0.8288], ["O", 0.5487, 0.6731, 0.8444], ["O", 0.3147, 0.1614, 0.6352], ["Sc", 0.176, 0.9905, 0.9401], ["O", 0.6533, 0.9891, 0.8594], ["Sc", 0.2475, 0.9876, 0.8242], ["Si", 0.8262, 0.4892, 0.9496], ["O", 0.3474, 0.5853, 0.7307], ["Si", 0.039, 0.793, 0.7619], ["O", 0.4026, 0.36, 0.8955], ["O", 0.9719, 0.0993, 0.761], ["Sc", 0.9398, 0.5002, 0.7757], ["O", 0.0972, 0.4009, 0.6898], ["O", 0.3277, 0.6708, 0.9644], ["O", 0.4101, 0.2179, 0.7658], ["O", 0.257, 0.3275, 0.8519], ["O", 0.1348, 0.1024, 0.8194], ["O", 0.9882, 0.2481, 0.8322], ["O", 0.7274, 0.326, 0.7199], ["O", 0.3141, 0.1825, 0.9632], ["Si", 0.1589, 0.0684, 0.6553], ["Si", 0.0423, 0.8336, 0.6987], ["Sc", 0.1501, 0.6683, 0.6558], ["O", 0.6858, 0.3469, 0.964], ["O", 0.5219, 0.0087, 0.6308], ["O", 0.4483, 0.8442, 0.9204], ["Si", 0.6406, 0.4116, 0.7125], ["O", 0.863, 0.3619, 0.8591], ["Sc", 0.0085, 0.5115, 0.8928], ["O", 0.8648, 0.0339, 0.9003], ["O", 0.8522, 0.1744, 0.9639], ["O", 0.1247, 0.7016, 0.7584], ["O", 0.7135, 0.7886, 0.7482], ["O", 0.8355, 0.6742, 0.6318], ["Sc", 0.1682, 0.6093, 0.7252], ["Si", 0.2963, 0.2258, 0.8746], ["O", 0.1706, 0.8295, 0.6318], ["O", 0.6095, 0.0722, 0.7458], ["Si", 0.3126, 0.6789, 0.9296], ["Sc", 0.7596, 0.9827, 0.7574], ["O", 0.0097, 0.5071, 0.6328], ["Sc", 0.7224, 0.8477, 0.8653], ["O", 0.3518, 0.5613, 0.9156], ["O", 0.6352, 0.2904, 0.6345], ["O", 0.3586, 0.462, 0.6788], ["O", 0.9966, 0.8764, 0.9122], ["O", 0.9657, 0.4614, 0.9643], ["O", 0.6865, 0.8362, 0.9641], ["Sc", 0.8043, 0.1861, 0.8846], ["O", 0.5876, 0.6035, 0.7905], ["Si", 0.1416, 0.2573, 0.8235], ["O", 0.3542, 0.04, 0.917], ["Si", 0.9173, 0.3572, 0.8255], ["O", 0.5221, 0.5016, 0.6327], ["N", 0.0518, 0.5273, 0.8149], ["O", 0.8332, 0.1336, 0.7189], ["Si", 0.4054, 0.6149, 0.6983], ["N", 0.7905, 0.3051, 0.798], ["O", 0.6717, 0.4925, 0.6814], ["Sc", 0.4825, 0.3521, 0.6609], ["O", 0.4961, 0.4997, 0.9644], ["O", 0.3416, 0.6951, 0.6322], ["O", 0.1277, 0.9204, 0.7857], ["O", 0.176, 0.8468, 0.965], ["O", 0.248, 0.2812, 0.7363], ["Si", 0.1858, 0.3557, 0.6686], ["O", 0.9889, 0.9699, 0.964], ["Sc", 0.1657, 0.1341, 0.774], ["Si", 0.9888, 0.9916, 0.8902], ["O", 0.8424, 0.5069, 0.9154], ["O", 0.4646, 0.2813, 0.7068], ["O", 0.1662, 0.6595, 0.9169], ["O", 0.1697, 0.9649, 0.679], ["O", 0.1602, 0.1947, 0.6756], ["Sc", 0.043, 0.2677, 0.7307], ["O", 0.8886, 0.8055, 0.6881], ["O", 0.1736, 0.3548, 0.6335], ["O", 0.2294, 0.5719, 0.8605], ["O", 0.9314, 0.917, 0.8592], ["N", 0.5902, 0.4814, 0.7407], ["Si", 0.9927, 0.3171, 0.9476], ["O", 0.3633, 0.665, 0.8089], ["O", 0.0246, 0.4284, 0.7449], ["O", 0.639, 0.1003, 0.9145], ["O", 0.5067, 0.0122, 0.9635], ["O", 0.6229, 0.8682, 0.8009], ["O", 0.6582, 0.8263, 0.6338], ["Sc", 0.7268, 0.7008, 0.6625], ["Si", 0.4763, 0.0128, 0.9285], ["Sc", 0.3823, 0.5301, 0.874], ["O", 0.0237, 0.0065, 0.633], ["Sc", 0.5085, 0.8436, 0.6599], ["O", 0.4582, 0.0552, 0.8088], ["Si", 0.6926, 0.1534, 0.7149], ["Sc", 0.5004, 0.9208, 0.8288], ["O", 0.3391, 0.1245, 0.8575], ["Si", 0.4144, 0.3224, 0.7397], ["Sc", 0.5873, 0.1921, 0.7795]]}, "definitions": "The barrier for holes is the channel's valence edge less the insulator's, and that for electrons is the insulator's conduction edge less the channel's. By our own rule, the glass's valence edge passes over one filled level for every 20 anions, which in oxides usually puts it 0.2 to 0.7 eV under the highest, and with nitrogen can put it further. Its conduction edge passes over up to as many empty levels that are spread over fewer than ten atoms.", "run_times": ["r²SCAN and HSE06 on the channel's crystal (8 atoms): 8 s on 16 vCPUs (Intel Xeon).", "melt, quench and vibrations of the glass with PET-MAD, 6 runs (112 atoms): 2,454 to 2,756 s each on 4 vCPUs (AMD EPYC).", "r²SCAN relaxation of the glass in the DFT code, 6 runs (112 atoms): 258 to 457 s each on 16 vCPUs (Intel Xeon).", "levels of the glass in the DFT code, once with HSE06 and twice with dielectric-dependent PBE0, 6 runs (112 atoms): 338 to 766 s each on 16 vCPUs (Intel Xeon).", "melt and quench of the insulator on the channel with PET-MAD, 10 runs (286 atoms): 580 to 1,514 s each on 16 vCPUs (AMD EPYC, Intel Xeon).", "r²SCAN relaxation of the stack in the DFT code, 10 runs (382 atoms): 245 to 644 s each on 16 vCPUs (Intel Xeon)."]}